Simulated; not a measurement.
{"formula": "Na3YPu2S6", "space_group": "C2/m", "property": "orbital make-up of the electronic states", "method": {"name": "r²SCAN, with Löwdin's projections of the states", "program": "our DFT code", "known_error": "In our tests on 61 crystals, our DFT code and VASP agreed within 0.05 eV on a centre and 1 point on a share nine times in ten, but another choice of orbitals often changes a share by 10 to 60% of itself, and typically moves a centre by 0.1 eV, or by 0.3 for an early metal's d and 0.7 for a metal's p."}, "notes": ["Our DFT code projects the states on free atoms' orbitals, made orthogonal by Löwdin's method, and our own script averages over energy, so counts and shares are approximate.", "A shell's centre is the mean energy of the middle 80% of its filled states, over all its element's atoms, and its marks are the means around their 10% and 90% points. Its count includes its share of the bonds, so a formally empty shell has one too.", "In reality the 5f states of Pu are much changed by spin–orbit coupling and by correlation, which are left out, so their figures are only a rough guide.", "The shares of the highest filled and the lowest empty state are means over any states that are degenerate with them. Those within 0.3 eV can differ, since a flatter band nearby can outweigh that state.", "The rest of the states lies in shells that aren't named, such as most elements' outer s, or in no orbital, as between the atoms. Most metals' empty p shells aren't projected on, so their neighbours' counts and shares take in part of that weight.", "The d shells of Y and Pu are wide enough to take in part of the neighbours' states, so their weight in the filled states can be too high.", "The remaining notes are on the crystal's structure and ground state.", "A partly filled 5f shell has several states in r²SCAN, and a calculation can end in one that is up to 0.1 eV per atom above the lowest, with another gap and another ranking of the magnetic orders.", "r²SCAN puts the filled 5f levels of plutonium too high and the empty ones too low, so the real gap may be much wider than r²SCAN's.", "r²SCAN can choose the wrong magnetic order, or give one to a crystal that really has none."], "caution": "The crystal's structure or ground state is in some doubt; see the notes after the results.", "structure": {"cell": {"a": 7.048, "b": 12.124, "c": 6.999, "beta": 109.59}, "sites": [["Na", "2a", 0, 0, 0], ["Na", "4g", 0, 0.3336, 0], ["Y", "2d", 0, 0.5, 0.5], ["Pu", "4h", 0, 0.1669, 0.5], ["S", "4i", 0.2487, 0, 0.7291], ["S", "8j", 0.2406, 0.3359, 0.7307]], "relaxed_in": "r²SCAN", "starting_structure": "a calculated one from the Alexandria database"}, "values": {"filled_shells": {"Y 4d": {"electrons_per_atom": 1.7, "centre_eV": null, "lower_mark_eV": null, "upper_mark_eV": -2.3}, "Pu 6d": {"electrons_per_atom": 2.0, "centre_eV": null, "lower_mark_eV": null, "upper_mark_eV": -2.6}, "Pu 5f": {"electrons_per_atom": 5.3, "centre_eV": -0.75, "lower_mark_eV": -2.3, "upper_mark_eV": -0.2}, "S 3p": {"electrons_per_atom": 4.8, "centre_eV": -2.96, "lower_mark_eV": -4.1, "upper_mark_eV": -2.0}}, "shares_within_0.3_eV_of_the_valence_band_top_percent": {"Pu 5f": 93, "S 3p": 6, "Pu 6d": 1, "the rest": 1}, "shares_within_0.3_eV_of_the_conduction_band_bottom_percent": {"Pu 5f": 90, "S 3p": 4, "Pu 6d": 2, "Y 4d": 2, "the rest": 2}, "shares_of_the_highest_filled_state_percent": {"Pu 5f": 60, "S 3p": 37, "Pu 6d": 1, "the rest": 1}, "shares_of_the_lowest_empty_state_percent": {"Pu 5f": 94, "Y 4d": 2, "Pu 6d": 2, "S 3p": 1, "the rest": 1}, "other_spins_edge_below_the_valence_band_top_eV": 1.74, "other_spins_edge_above_the_conduction_band_bottom_eV": 0.89, "top_and_bottom_have_opposite_spins": false}, "ground_state": {"method": "r²SCAN", "program": "our DFT code", "energy_above_hull_meV_per_atom": 0, "magnetic_order": "ferromagnetic", "kind_of_order_is_decided_in_this_method": false}, "notes_on_the_results": {"notes": ["Part of Y 4d lies far down, among the s bands, which pull its lower mark down to −12.0 eV, and can pull its centre too, which comes out at −4.08 eV, so neither is given as a value.", "Part of Pu 6d lies far down, among the s bands, which pull its lower mark down to −12.7 eV, and can pull its centre too, which comes out at −5.11 eV, so neither is given as a value.", "Energies are from the valence-band top, and states are counted down to −12 eV, or −17 for Y 4d, Pu 6d and S 3p. A shell may have gaps between its marks, so its centre is a mean and needn't be a level. Weight in a distant band can pull a mark far out, and the centre too.", "The remaining notes are on the crystal's structure and ground state.", "The ground state's moments on plutonium are the spins alone, without the orbital moments that spin–orbit coupling brings. The real moments on plutonium, and their order, may be quite different, or they may vanish.", "The magnetic order is undecided, since the lowest states are too close to rank with confidence.", "The gap depends on the order: in r²SCAN and on the same k-points, another state, with opposed spins and no net moment, has a gap that is 0.23 eV wider."]}, "run_times": {"this_property": ["Our DFT code, r²SCAN single point with density of states (12 atoms, 5×5×5 k-mesh, 900-point k-mesh for the density of states, spin-polarised): 2.4 min on 16 vCPUs (Intel Xeon)."]}}